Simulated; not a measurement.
{"formula": "Bi12GeO20", "space_group": "I23", "property": "pair of antisites", "of": {"defect": "Bi and Ge on each other's sites", "charge": 0}, "method": {"name": "r²SCAN supercell, relaxed in a fixed cell", "program": "dft", "known_error": "It wasn't checked against measurement; in seven tests a larger cell changed it by up to 0.34 eV, and may change it by more where the two atoms aren't neighbours or leave their sites."}, "notes": ["Two nearby atoms of unlike elements, from among Bi and Ge, were exchanged in a supercell of 66 atoms that repeats every 10.2 Å, and all atoms were relaxed in the fixed cell.", "Only the neutral defect was calculated, though in a crystal with a gap a charged one may cost less.", "The values leave out spin–orbit coupling.", "The remaining notes are on the crystal's structure and ground state.", "With spin–orbit coupling a gap in r²SCAN is usually too narrow, so it needn't be nearer the real one than the gap without."], "caution": "The crystal's structure or ground state is in some doubt; see the notes after the results.", "structure": {"cell": {"a": 10.191}, "sites": [["Bi", "24f", 0.0165, 0.1762, 0.6813], ["Ge", "2a", 0, 0, 0], ["O", "8c", 0.1004, 0.1004, 0.1004], ["O", "8c", 0.3049, 0.3049, 0.3049], ["O", "24f", 0.0127, 0.3663, 0.2514]], "relaxed_in": "r²SCAN", "starting_structure": "a measured one from the Crystallography Open Database"}, "values": {"energy_to_exchange_two_nearby_atoms_eV": 1.8}, "ground_state": {"method": "r²SCAN", "program": "dft", "energy_above_hull_meV_per_atom": 0, "magnetic_order": "none"}, "notes_on_the_results": {"notes": ["The pair is Bi–Ge (3.72 Å), whose exchange takes 1.80 eV.", "The mean distance to the atoms that were nearest to each site goes from 2.17 to 1.79 Å with Ge on Bi's site (3 O) and from 1.77 to 2.25 Å with Bi on Ge's site (4 O, which end at 2.10 to 2.69 Å). The distances that shorten by 0.4 Å or more, to under 3.6 Å, are 1 Ge–O from 2.64 to 1.71 Å, 2 Ge–O from 2.22 to 1.80 Å, 1 Bi–O from 3.69 to 2.57 Å, 2 O–O from 3.27 to 2.83 Å, 1 O–O from 4.85 to 3.06 Å, 1 O–O from 4.64 to 3.36 Å and 1 more, which may include new bonds. One O atom moves by 1.9 Å.", "The crystal's gap in r²SCAN is 2.94 eV, and the swap leaves no level deep in it, and no free electrons or holes.", "A learned potential (PET-OMat) gave DFT its first guess, and found no other low minimum by pushing the atoms around this pair, leaving aside any in which it goes back.", "The remaining notes are on the crystal's structure and ground state.", "The ground state's band edges weren't searched for again with spin–orbit coupling, so its gap with that may be too wide.", "Without spin–orbit coupling, a wide gap in r²SCAN of an oxide of Bi is typically within about 10% of the measured edge of absorption."]}, "run_times": {"this_property": ["The learned potential PET-OMat, relaxations of a supercell with an antisite pair (66 atoms, 1 defect position): 57 s on 16 vCPUs (Intel Xeon).", "r²SCAN relaxation in a fixed cell, 2 runs (66 atoms, 2×2×2 k-mesh): 40 s (6 steps) and 52 s (7 steps) on 16 vCPUs (AMD EPYC).", "r²SCAN single point, 3 runs (66 atoms): from 46 s (2×2×2 k-mesh, spin-polarised) to 70 s (3×3×3 k-mesh) on 16 vCPUs (AMD EPYC), summing to 2.9 min.", "r²SCAN single point, 2 runs (33 atoms): 23 s (16 k-points) and 36 s (54 k-points) on 4 vCPUs (AMD EPYC).", "Together these used 90 vCPU-minutes.", "Its runs, timed or not, include those on the perfect crystal."]}}